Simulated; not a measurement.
{"formula": "CoSiF6", "space_group": "R-3", "property": "effective masses", "method": {"name": "r²SCAN+U without spin–orbit coupling or phonons, as the bare bands' conductivity masses, averaged over each edge's carriers at 300 K", "program": "The DFT code and BoltzTraP2 26.3.1"}, "notes": ["A carrier's mass is the harmonic mean over directions.", "The distance to the next band is the least at one k-point, among the states within 0.1 eV of the edge.", "The moments are held in their order, which a real crystal may have lost at 300 K. Another order, even of nearly the same energy, can halve or double a heavy mass.", "Values are capped at 50 mₑ. A heavier mass is only rough, and the interpolation's noise can make it far too light.", "These masses can depend strongly on the U, and with the same U two codes differed by a quarter in one of our tests. Real carriers in such a crystal may hop as small polarons, which are left out.", "The remaining notes are on the crystal's structure and ground state.", "In our tests on five chlorides and bromides, the gap in r²SCAN with a U was up to 1.5 eV too narrow. We have tested no fluoride, whose gap may be several eV too narrow.", "r²SCAN+U can choose the wrong magnetic order, or give one to a crystal that really has none."], "caution": "Some of these results are doubtful; see the notes after them.", "structure": {"cell": {"a": 4.904, "c": 12.834}, "sites": [["Co", "3a", 0, 0, 0], ["Si", "3b", 0, 0, 0.5], ["F", "18f", 0.0376, 0.4009, 0.2427]], "relaxed_in": "r²SCAN+U (U = 2.3 eV on Co)", "starting_structure": "a calculated one from the Alexandria database"}, "values": {"electron_mass_mₑ": "over 50", "electron_masses_by_direction_mₑ": {"in the ab plane": "over 50", "along c": "over 50"}, "electron_density_of_states_mass_mₑ": "over 50", "distance_to_the_next_conduction_band_of_its_spin_eV": 1.07, "hole_mass_mₑ": 37, "hole_masses_by_direction_mₑ": {"in the ab plane": 25, "along c": "over 50"}, "hole_density_of_states_mass_mₑ": 29, "effective_density_of_valence_states_at_300_K_per_cm3": 4e+21, "distance_to_the_next_valence_band_of_its_spin_eV": 0.0}, "ground_state": {"method": "r²SCAN+U", "program": "dft", "energy_above_hull_meV_per_atom": 0, "magnetic_order": "antiferromagnetic", "kind_of_order_is_decided_in_this_method": false}, "notes_on_the_results": {"notes": ["Electrons: 5900 mₑ in the ab plane and 12000 along c, with a harmonic mean of 7200. Their density-of-states mass, with all bands and valleys, is 55 mₑ. At the edge's own wavevector, the next band of its spin lies 1.07 eV higher. Among the states within 0.1 eV of the edge, that vertical distance is no smaller.", "Holes: 24.6 mₑ in the ab plane and 2100 along c, with a harmonic mean of 36.6. Their density-of-states mass, with all bands and valleys, is 29.3 mₑ. At the edge's own wavevector, the next band of its spin lies 0.13 eV lower. Among the states within 0.1 eV of the edge, that vertical distance falls to zero.", "The magnetic cell is twice as large as the crystal's primitive cell. That folds the bands, so the next band can be the same one, brought from another wavevector.", "The remaining notes are on the crystal's structure and ground state.", "The magnetic order is undecided, since the lowest states are too close to rank with confidence."], "on_the_method": {"known_error": "We have no test on magnets or on bands as narrow as its electrons' and holes', whose masses depend strongly on the functional and the U, and whose real carriers often hop as small polarons."}}, "run_times": {"this_property": ["r²SCAN+U single point with band energies, 5 runs (16 atoms, 256 k-points, spin-polarised): from 8 s (bands at 36 k-points) to 27 s (bands at 320 k-points) on 16 vCPUs (AMD EPYC), summing to 77 s.", "BoltzTraP2, band interpolation and Boltzmann transport (16 atoms, 6 bands, 58 irreducible k-points): 6 s on 4 vCPUs (Intel Xeon).", "Together these used 21 vCPU-minutes."]}}